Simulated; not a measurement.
{"formula": "Na2In2SiS6", "space_group": "Cc", "property": "an insulator's quasiparticle gap, as photoemission measures it", "method": {"name": "G₀W₀, starting from the crystal as relaxed in r²SCAN", "program": "dft", "settings": {"start": "HSE06"}, "as_run": ["G₀W₀ from HSE06, by the DFT code, on the structure that r²SCAN relaxed in the DFT code, with the screening's full dependence on frequency and without spin–orbit coupling or phonons."], "by_quantity": ["band gap, least direct gap: G₀W₀ from HSE06"], "in_general": "One step of many-body perturbation theory corrects a starting functional's band edges for screened exchange and correlation. Excitons, phonons and spin–orbit coupling, which usually lower absorption edges, are left out. Started from r²SCAN it averaged 0.1 eV above 24 simple solids' measured gaps, and started from HSE06 0.3, scattering by 0.2. From r²SCAN, shallow filled d levels left gaps too narrow, by 1.4 eV in CuCl and 0.5 in ZnO, probably partly because our basis is incomplete. The DFT code calculates the quasiparticle levels. Our own scripts extrapolate them in plane waves and k-points, interpolate the corrections onto the crystal's denser bands, and for heavy atoms may estimate spin–orbit coupling from its effect in r²SCAN.", "caveats": ["Those differ slightly, which adds to the error of any difference between the runs, and can by itself fail a check."]}, "notes": ["G₀W₀ from HSE06, by the DFT code, on the structure that r²SCAN relaxed in the DFT code, with the screening's full dependence on frequency and without spin–orbit coupling or phonons."], "caution": "Some of these results are doubtful; see the notes after them.", "values": {"band_gap_by_G₀W₀_from_HSE06_in_eV": 4.4, "least_direct_gap_by_G₀W₀_from_HSE06_in_eV": 4.4, "excess_of_the_least_direct_gap_over_the_band_gap_by_G₀W₀_from_HSE06_in_eV": 0}, "structure": {"cell": {"a": 12.023, "b": 7.901, "c": 12.318, "beta": 108.26}, "sites": [["Na", "4a", 0, 0.0718, 0], ["Na", "4a", 0.2199, 0.2915, 0.6811], ["In", "4a", 0.0433, 0.4116, 0.3175], ["In", "4a", 0.3606, 0.0524, 0.0157], ["Si", "4a", 0.2978, 0.2176, 0.2592], ["S", "4a", 0.0235, 0.279, 0.4901], ["S", "4a", 0.2235, 0.0071, 0.3188], ["S", "4a", 0.2243, 0.2354, 0.079], ["S", "4a", 0.256, 0.4432, 0.3359], ["S", "4a", 0.421, 0.2045, 0.6333], ["S", "4a", 0.4841, 0.2181, 0.3083]], "relaxed_in": "r²SCAN", "starting_structure": "a measured one from the Crystallography Open Database"}, "notes_on_the_results": {"notes": ["Band gap by G₀W₀: 4.40 eV, direct, at Γ. Other k-points, in another valley or along a flat band, lie so near an edge in energy that whether the gap is direct is too close to tell. Taken at face value, the valence band is 0.05 eV lower at the zone-boundary point k = (0.5, 0.5, −0.5) than at Γ. Here k is in the reciprocal axes of the conventional cell.", "In HSE06, G₀W₀'s two edge states lie 3.46 eV apart. With bare exact exchange in place of HSE06's exchange and correlation they would lie 9.6 eV apart, so screening takes back 5.2 eV. The quasiparticles' weights Z are 0.79 at the top and 0.83 at the bottom.", "Convergence: 15 k-points, with the screening and the empty bands cut off at 100 eV, give an unconverged 4.28 eV. Extrapolating the mesh, from 4 and 15 points, changes that by +0.01 eV. Extrapolating the basis, by runs with harder PAW files and cutoffs of up to 260 eV on a coarser mesh, from r²SCAN, and by a remainder that is fitted to higher cutoffs in small cells, changes it by +0.11 eV. The numerical error is about ±0.06 eV, mostly from the basis.", "Spin–orbit coupling changes r²SCAN's gap by under 0.02 eV."], "on_the_method": {"caveats": ["The numerical error is about ±0.06 eV, mostly from the basis."], "uncertainty_of_the_calculation": {"band gap": "0.06 eV"}}}, "run_times": {"this_calculation": ["G₀W₀@HSE06 quasiparticle energies with their ground state (22 atoms, 4 k-points, 1,346 bands, 100 eV screening cutoff): 37 s on 16 vCPUs (Intel Xeon).", "G₀W₀@HSE06 quasiparticle energies with their ground state (22 atoms, 15 k-points, 1,346 bands, 100 eV screening cutoff): 84 s on 60 vCPUs (AMD EPYC).", "G₀W₀@r²SCAN quasiparticle energies with their ground state (22 atoms, 2 k-points, 1,346 bands, 100 eV screening cutoff): 21 s on 4 vCPUs (AMD EPYC).", "G₀W₀@r²SCAN quasiparticle energies with their ground state, 2 runs (22 atoms, 2 k-points): 2.3 min (1,458 bands, 105 eV screening cutoff) and 7.0 min (2,774 bands, 165 eV screening cutoff) on 16 vCPUs (AMD EPYC).", "G₀W₀@r²SCAN quasiparticle energies with their ground state (22 atoms, 2 k-points, 5,390 bands, 260 eV screening cutoff): 15 min on 60 vCPUs (AMD EPYC).", "r²SCAN single point with band energies, 2 runs (22 atoms, 24 k-points): 22 s (bands at 1 k-point) and 24 s (bands at 5 k-points) on 4 vCPUs (AMD EPYC).", "r²SCAN+SOC single point with band energies (22 atoms, 24 k-points, with a search for the band edges over many further k-points): 2.8 min on 16 vCPUs (Intel Xeon).", "Together these used 20 vCPU-hours."]}}